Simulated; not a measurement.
{"material": "Fm-3m VH₂(111) on Pnma TiSi(110)", "family": "joints between two conductors", "design": {"substrate": "TiSi", "film": "VH2", "fit": 1}, "method": "One abrupt interface between two stoichiometric slabs in vacuum, at 0 K, with the film strained to the substrate. Indices are on the axes of each space group's standard setting. Each crystal was relaxed beforehand in r²SCAN+rVV10 in VASP. The learned potential PET-MAD ranked its faces and endings, and with D3 chose the arrangement, and but for magnetic metals and some other magnets set the film's thinning and inner displacements and each slab's far face, which DFT holds as they are. r²SCAN+rVV10 in our DFT code (PAW, 480 eV, dipole correction) relaxed up to 6 Å on each side of the interface, and the same atoms of each slab alone, for up to three pairs of endings. The values are those of the pair with the highest work of separation less the cost of its two cuts, which is the potential's less what the bare slabs gain in DFT.", "check_against_measurements": {"summary": "The works were compared with published values for 30 pairs. The 6 pairs of solid elements, whose values rest on estimated surface energies, were 0.27 J/m² off (root mean square), but the 24 of a metal on a carbide, nitride or boride, mostly measured as liquid drops and then raised by 28% (the median by which the solid metals' calculated surface energies exceed their liquids' measured surface tensions), were 1.3 J/m² too high on average, and their differences hardly beat predicting none (1.15 against 1.26 J/m²). The work functions of 41 faces, nearly all of elements, were 0.31 eV off, and 0.11 eV too low on average. Works between other compounds, and the distance, are unchecked. About a fifth of the library was added after this comparison: most of its magnets, ordered alloys and semimetals, every crystal of over 24 atoms, and those with Pr, Nd or a noble gas.", "properties": {"work of separation": {"bar": "missed, with an error in a change of 1.18 J/m², against a bar of 0.45 and 1.44 for predicting no change", "least_change_taken_as_resolved": "1.45 J/m²"}, "contact potential": {"bar": "missed, with an error in a change of 0.41 eV, against a bar of 0.30 and 0.82 for predicting no change", "least_change_taken_as_resolved": "0.45 eV"}}}, "warnings": ["VH₂ is taken to have no magnetic order, and so has no spin here, whether or not r²SCAN would give it a moment.", "Nothing tests how far the two crystals would react in time, or whether this interface could be grown. Other faces, endings or oxygen contents can give very different values."], "caution": "Some of these results are doubtful; see the notes after them.", "substrate": {"formula": "TiSi", "space_group": "Pnma", "lattice_lengths_A": [6.5, 3.627, 4.988], "face": "(110)", "cells_in_the_ending": 1, "outer_planes_before_relaxing": "Ti, Si₂ at 0.6 Å, Ti at 1.1 Å, Ti at 1.6 Å", "on_the_relaxed_bare_face": "each element's outermost atom lies at a depth of 0.0 Å for Ti and 0.1 Å for Si", "bare_work_function_eV": 4.1}, "film": {"formula": "VH2", "space_group": "Fm-3m", "lattice_lengths_A": [4.182, 4.182, 4.182], "face": "(111)", "cells_in_the_ending": 1, "outer_planes_before_relaxing": "H, V at 0.6 Å, H at 1.2 Å, H at 2.4 Å", "on_the_relaxed_bare_face": "each element's outermost atom lies at a depth of 0.0 Å for H and 0.8 Å for V", "note": "The lattice lengths are the unstrained crystal's, and the bare levels the strained film's.", "bare_work_function_eV": 4.54}, "fit": "10 cells of VH₂(111) on 2 of TiSi(110), with [1-21] along [001], in 74.3 Å² and 184 atoms; the film is strained by +0.7% and −2.6% in the plane and +0.5% along its normal", "values": {"work_of_separation_J_per_m2": 2.21, "shortest_distance_across_A": 1.8, "contact_potential_eV": 0.43}, "standard_errors": {}, "definitions": {"work_of_separation_J_per_m2": "The energy to part the interface into two relaxed slabs, with the film still strained.", "shortest_distance_across_A": "The shortest distance between an atom of the substrate and one of the film.", "contact_potential_eV": "The film's work function less the substrate's, on the bare faces that join."}, "search": ["the learned potential PET-MAD, with D3's dispersion, relaxed 32 placings of 2 pairs of endings, and has a work of separation of 2.67 J/m² for this one", "TiSi ends, before relaxing and in one cell of its face, in Ti, Si₂ at 0.6 Å, Ti at 1.1 Å, Ti at 1.6 Å", "VH₂ ends, before relaxing and in one cell of its face, in H, V at 0.6 Å, H at 1.2 Å, H at 2.4 Å"], "other_endings": ["in the same DFT with TiSi ending in Si, Ti at 0.4 Å, Ti at 0.9 Å, Si₂ at 1.4 Å (the cut goes through a plane of Si₂, and leaves it partly filled, with Si), which ranks 0.27 J/m² behind: contact potential +0.17 eV and work of separation 2.01 J/m², with a bare work function of 4.37 eV for TiSi and H–Si nearest across (its joined cell's furthest atom, of Si, moved 1.61 Å; less sure, for a rearranged joined cell)"], "bonding": "shortest distance across 1.80 Å (H–Ti, the film's atom first); contacts within 1.17 times their covalent radii and 0.7 Å of both atoms' shortest: H–Ti 9.4 per nm² at 1.80–2.23 Å, V–Si 12.1 per nm² at 2.44–2.73 Å, V–Ti 1.3 per nm² at 3.25 Å", "structure": {"cell_A": [[4.988, 0.0, 0.0], [0.0, 14.887, 0.0], [0.0, 0.0, 34.56]], "symbols": "Ti Si Si Ti Ti Si Si Ti Ti Si Si Ti Ti Si Si Ti Ti Si Si Ti Ti Si Si Ti Ti Si Si Ti Ti Si Si Ti Ti Si Si Ti Ti Si Si Ti Ti Si Si Ti Ti Si Si Ti Ti Si Si Ti Ti Si Si Ti Ti Si Si Ti Ti Si Si Ti H V H H V H H V H H V H H V H H V H H V H H V H H V H H V H H V H H V H H V H H V H H V H H V H H V H H V H H V H H V H H V H H V H H V H H V H H V H H V H H V H H V H H V H H V H H V H H V H H V H H V H H V H H V H H V H H V H H V H H V H", "substrate_atoms": 64, "positions_from_the_learned_potential_A": [[1.95, 5.65, 6.54], [4.44, 4.84, 6.61], [1.78, 0.67, 6.83], [4.37, 7.33, 7.49], [0.64, 2.79, 7.91], [3.18, 2.09, 8.08], [0.68, 5.23, 8.6], [3.12, 4.49, 8.97], [1.85, 7.37, 9.41], [4.24, 6.61, 9.88], [1.8, 2.36, 10.11], [4.35, 1.62, 10.52], [0.64, 4.47, 11.02], [3.21, 3.74, 11.42], [0.72, 6.94, 11.69], [3.13, 6.19, 12.11], [1.85, 1.63, 12.58], [4.27, 0.87, 12.99], [1.76, 4.08, 13.25], [4.35, 3.34, 13.64], [0.62, 6.19, 14.16], [3.16, 5.48, 14.53], [0.72, 1.17, 14.87], [3.13, 0.44, 15.28], [1.84, 3.33, 15.68], [4.29, 2.6, 16.04], [1.79, 5.71, 16.57], [4.33, 5.04, 16.65], [0.56, 0.51, 17.41], [3.28, 7.1, 17.8], [0.54, 3.27, 18.03], [3.0, 2.35, 18.07], [1.95, 13.09, 6.54], [4.44, 12.28, 6.61], [1.78, 8.12, 6.83], [4.37, 14.77, 7.49], [0.64, 10.23, 7.91], [3.18, 9.53, 8.08], [0.68, 12.67, 8.6], [3.12, 11.93, 8.97], [1.85, 14.81, 9.41], [4.24, 14.06, 9.88], [1.8, 9.8, 10.11], [4.35, 9.07, 10.52], [0.64, 11.92, 11.02], [3.21, 11.18, 11.42], [0.72, 14.38, 11.69], [3.13, 13.63, 12.11], [1.85, 9.07, 12.58], [4.27, 8.31, 12.99], [1.8, 11.53, 13.27], [4.38, 10.77, 13.63], [0.64, 13.63, 14.16], [3.23, 12.88, 14.62], [0.76, 8.62, 14.83], [3.15, 7.9, 15.29], [1.88, 10.79, 15.68], [4.35, 10.08, 16.01], [1.73, 13.24, 16.45], [4.31, 12.46, 17.0], [0.72, 7.92, 17.33], [3.1, 14.64, 17.79], [0.69, 10.42, 17.96], [3.13, 9.63, 18.01], [0.15, 6.4, 28.02], [1.82, 6.4, 27.24], [1.01, 7.89, 26.69], [1.82, 6.41, 25.49], [1.01, 7.9, 24.87], [0.2, 6.41, 24.26], [0.98, 7.9, 23.07], [0.18, 6.4, 22.43], [1.86, 6.41, 21.82], [0.13, 6.37, 20.61], [1.81, 6.45, 19.99], [0.93, 7.93, 19.34], [0.15, 9.38, 28.02], [1.82, 9.38, 27.24], [1.01, 10.87, 26.69], [1.82, 9.39, 25.49], [1.01, 10.88, 24.87], [0.2, 9.39, 24.26], [0.98, 10.89, 23.07], [0.15, 9.4, 22.46], [1.85, 9.41, 21.92], [0.04, 9.44, 20.69], [1.71, 9.5, 20.12], [1.06, 11.11, 19.76], [2.64, 7.89, 28.02], [4.31, 7.89, 27.24], [3.51, 9.38, 26.69], [4.32, 7.9, 25.49], [3.51, 9.39, 24.87], [2.69, 7.9, 24.26], [3.48, 9.38, 23.07], [2.65, 7.9, 22.45], [4.34, 7.9, 21.87], [2.58, 7.95, 20.68], [4.28, 7.9, 20.06], [3.45, 9.46, 19.75], [0.15, 12.36, 28.02], [1.82, 12.36, 27.24], [1.01, 13.85, 26.69], [1.82, 12.36, 25.49], [1.01, 13.86, 24.87], [0.2, 12.37, 24.26], [1.02, 13.84, 23.07], [0.17, 12.39, 22.46], [1.85, 12.35, 21.88], [0.22, 12.47, 20.63], [1.88, 12.47, 18.76], [0.94, 14.06, 19.08], [2.64, 10.87, 28.02], [4.31, 10.87, 27.24], [3.51, 12.36, 26.69], [4.32, 10.88, 25.49], [3.51, 12.37, 24.87], [2.69, 10.88, 24.26], [3.49, 12.37, 23.08], [2.67, 10.9, 22.47], [4.34, 10.9, 21.86], [2.63, 10.98, 20.7], [4.32, 11.05, 20.02], [3.68, 12.35, 18.97], [0.15, 0.45, 28.02], [1.82, 0.45, 27.24], [1.01, 1.94, 26.69], [1.82, 0.46, 25.49], [1.01, 1.95, 24.87], [0.2, 0.46, 24.26], [1.01, 1.93, 23.08], [0.2, 0.42, 22.45], [1.89, 0.43, 21.85], [0.25, 0.36, 20.67], [1.95, 0.36, 20.02], [1.22, 1.84, 19.45], [2.64, 13.85, 28.02], [4.31, 13.85, 27.24], [3.51, 0.45, 26.69], [4.32, 13.85, 25.49], [3.51, 0.46, 24.87], [2.69, 13.85, 24.26], [3.52, 0.43, 23.07], [2.69, 13.83, 22.44], [4.36, 13.85, 21.79], [2.65, 13.69, 20.58], [4.36, 13.83, 19.88], [3.61, 0.56, 19.47], [0.15, 3.43, 28.02], [1.82, 3.43, 27.24], [1.01, 4.92, 26.69], [1.82, 3.43, 25.49], [1.01, 4.92, 24.87], [0.2, 3.43, 24.26], [1.02, 4.93, 23.07], [0.18, 3.45, 22.48], [1.89, 3.42, 21.96], [0.17, 3.46, 20.71], [1.85, 3.4, 20.17], [1.12, 4.89, 19.39], [2.64, 1.94, 28.02], [4.31, 1.94, 27.24], [3.51, 3.43, 26.69], [4.32, 1.94, 25.49], [3.51, 3.43, 24.87], [2.69, 1.94, 24.26], [3.49, 3.44, 23.07], [2.7, 1.92, 22.47], [4.39, 1.93, 21.92], [2.75, 1.89, 20.72], [4.5, 1.91, 20.11], [3.48, 3.35, 19.52], [2.64, 4.91, 28.02], [4.31, 4.92, 27.24], [3.51, 6.4, 26.69], [4.32, 4.92, 25.49], [3.51, 6.41, 24.87], [2.69, 4.92, 24.26], [3.5, 6.42, 23.06], [2.7, 4.94, 22.44], [4.36, 4.92, 21.8], [2.69, 4.94, 20.63], [4.37, 4.87, 19.87], [3.5, 6.38, 19.49]], "relaxed_positions_A": [[1.95, 5.65, 6.54], [4.44, 4.84, 6.61], [1.78, 0.67, 6.83], [4.37, 7.33, 7.49], [0.64, 2.79, 7.91], [3.18, 2.09, 8.08], [0.68, 5.23, 8.6], [3.12, 4.49, 8.97], [1.85, 7.37, 9.41], [4.24, 6.61, 9.88], [1.8, 2.36, 10.11], [4.35, 1.62, 10.52], [0.64, 4.47, 11.02], [3.21, 3.74, 11.42], [0.72, 6.94, 11.69], [3.13, 6.19, 12.11], [1.85, 1.63, 12.58], [4.27, 0.87, 13.0], [1.76, 4.09, 13.26], [4.34, 3.34, 13.66], [0.61, 6.2, 14.17], [3.15, 5.48, 14.55], [0.72, 1.2, 14.88], [3.12, 0.46, 15.31], [1.83, 3.36, 15.7], [4.28, 2.62, 16.06], [1.78, 5.75, 16.55], [4.32, 5.05, 16.7], [0.56, 0.52, 17.43], [3.23, 7.12, 17.84], [0.55, 3.27, 18.07], [3.0, 2.33, 18.12], [1.95, 13.09, 6.54], [4.44, 12.28, 6.61], [1.78, 8.12, 6.83], [4.37, 14.77, 7.49], [0.64, 10.23, 7.91], [3.18, 9.53, 8.08], [0.68, 12.67, 8.6], [3.12, 11.93, 8.97], [1.85, 14.81, 9.41], [4.24, 14.06, 9.88], [1.8, 9.8, 10.11], [4.35, 9.07, 10.52], [0.64, 11.92, 11.02], [3.21, 11.18, 11.42], [0.72, 14.38, 11.69], [3.13, 13.63, 12.11], [1.85, 9.07, 12.58], [4.27, 8.31, 12.99], [1.8, 11.54, 13.28], [4.38, 10.79, 13.63], [0.64, 13.65, 14.17], [3.23, 12.89, 14.62], [0.75, 8.65, 14.84], [3.14, 7.93, 15.29], [1.88, 10.81, 15.7], [4.34, 10.09, 16.03], [1.71, 13.26, 16.46], [4.29, 12.49, 17.04], [0.68, 7.93, 17.36], [3.07, 14.63, 17.81], [0.65, 10.43, 18.02], [3.07, 9.64, 18.01], [0.17, 6.43, 28.11], [1.84, 6.43, 27.32], [1.03, 7.91, 26.77], [1.84, 6.43, 25.58], [1.03, 7.92, 24.95], [0.22, 6.43, 24.35], [1.01, 7.93, 23.14], [0.21, 6.45, 22.48], [1.89, 6.45, 21.88], [0.18, 6.42, 20.65], [1.88, 6.5, 20.08], [0.94, 7.94, 19.36], [0.17, 9.4, 28.11], [1.84, 9.4, 27.32], [1.03, 10.89, 26.77], [1.84, 9.41, 25.58], [1.03, 10.9, 24.95], [0.22, 9.41, 24.35], [1.0, 10.92, 23.16], [0.19, 9.44, 22.53], [1.87, 9.45, 21.96], [0.05, 9.47, 20.74], [1.72, 9.58, 20.16], [1.14, 11.27, 20.02], [2.66, 7.91, 28.11], [4.33, 7.92, 27.32], [3.53, 9.4, 26.77], [4.34, 7.92, 25.58], [3.52, 9.41, 24.95], [2.71, 7.92, 24.35], [3.51, 9.4, 23.15], [2.68, 7.93, 22.51], [4.36, 7.93, 21.9], [2.59, 8.02, 20.71], [4.29, 7.93, 20.09], [3.46, 9.53, 19.76], [0.17, 12.38, 28.11], [1.84, 12.38, 27.32], [1.03, 13.87, 26.77], [1.84, 12.39, 25.58], [1.03, 13.88, 24.95], [0.22, 12.39, 24.35], [1.01, 13.86, 23.15], [0.14, 12.41, 22.55], [1.85, 12.37, 21.96], [0.16, 12.54, 20.7], [1.84, 12.5, 18.78], [0.88, 14.09, 19.09], [2.66, 10.89, 28.11], [4.33, 10.89, 27.32], [3.53, 12.38, 26.77], [4.34, 10.9, 25.58], [3.52, 12.39, 24.95], [2.71, 10.9, 24.35], [3.49, 12.4, 23.16], [2.71, 10.9, 22.59], [4.36, 10.93, 21.91], [2.69, 11.01, 20.8], [4.38, 11.07, 20.08], [3.66, 12.36, 19.0], [0.17, 0.47, 28.11], [1.84, 0.47, 27.32], [1.03, 1.96, 26.77], [1.84, 0.48, 25.58], [1.03, 1.97, 24.95], [0.22, 0.48, 24.35], [1.01, 1.94, 23.15], [0.21, 0.43, 22.53], [1.9, 0.44, 21.9], [0.24, 0.36, 20.72], [1.94, 0.38, 20.07], [1.26, 1.89, 19.43], [2.66, 13.87, 28.11], [4.33, 13.87, 27.32], [3.53, 0.47, 26.77], [4.34, 13.87, 25.58], [3.52, 0.48, 24.95], [2.71, 13.88, 24.35], [3.52, 0.45, 23.15], [2.69, 13.86, 22.54], [4.34, 13.88, 21.83], [2.56, 13.63, 20.57], [4.28, 13.89, 19.93], [3.59, 0.64, 19.44], [0.17, 3.45, 28.11], [1.84, 3.45, 27.32], [1.03, 4.94, 26.77], [1.84, 3.45, 25.58], [1.03, 4.94, 24.95], [0.22, 3.46, 24.35], [1.03, 4.97, 23.14], [0.2, 3.47, 22.55], [1.9, 3.45, 22.02], [0.21, 3.46, 20.78], [1.89, 3.44, 20.25], [1.19, 4.96, 19.41], [2.66, 1.96, 28.11], [4.33, 1.96, 27.32], [3.53, 3.45, 26.77], [4.34, 1.97, 25.58], [3.52, 3.46, 24.95], [2.71, 1.97, 24.35], [3.51, 3.46, 23.15], [2.7, 1.94, 22.55], [4.4, 1.95, 21.99], [2.75, 1.9, 20.79], [4.51, 1.92, 20.2], [3.5, 3.39, 19.56], [2.66, 4.94, 28.11], [4.33, 4.94, 27.32], [3.53, 6.43, 26.77], [4.34, 4.94, 25.58], [3.52, 6.43, 24.95], [2.71, 4.94, 24.35], [3.52, 6.45, 23.13], [2.72, 4.97, 22.52], [4.39, 4.95, 21.85], [2.74, 4.97, 20.68], [4.45, 4.86, 19.94], [3.56, 6.37, 19.54]], "largest_force_eV_per_A": 0.045}, "notes_on_the_results": {"warnings": ["The joined cell has rearranged, moving an atom of V in VH₂ by 1.3 Å, and another search could end elsewhere."]}, "run_times": ["structure search with the learned potential PET-MAD and D3 (184 atoms): 429 s on 16 vCPUs (AMD EPYC).", "r²SCAN+rVV10 relaxation of a slab in our DFT code, 5 runs (64 to 184 atoms): 118 to 481 s each on 16 vCPUs (Intel Xeon).", "r²SCAN+rVV10 single point of a slab in our DFT code, 5 runs (64 to 184 atoms): 55 to 240 s each on 16 vCPUs (Intel Xeon)."]}